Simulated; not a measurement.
{"formula": "RbBiTe2", "space_group": "R-3m", "property": "refractive index and optical absorption", "method": {"name": "r²SCAN with spin–orbit coupling, by independent particles, with the shift that would give HSE06's gap without the coupling, and without excitons, local fields or phonons", "program": "dft", "known_error": "In our tests it missed 15 measured gaps of compounds of Tl, Pb or Bi by 0.4 eV on average, mostly too low, and eight refractive indices were 4% too high."}, "notes": ["Each transition is smeared by 0.1 eV, which limits how well an onset is placed.", "The remaining notes are on the crystal's structure and ground state.", "Without spin–orbit coupling, the gap in r²SCAN+rVV10 of a compound of Pb, Bi or Po can be far wider than the real one, as it is in PbTe and Bi₂Te₃.", "With spin–orbit coupling a gap in r²SCAN+rVV10 is usually too narrow, so it needn't be nearer the real one than the gap without."], "caution": "Some of these results are doubtful; see the notes after them.", "values": {"refractive_index_at_long_wavelengths": 3.58, "electronic_permittivity": 12.8, "refractive_index_at_589_nm": 3.89, "refractive_index_at_589_nm_by_polarisation": {"across c": 3.96, "along c": 3.83}, "birefringence_at_long_wavelengths": 0.674, "birefringence_at_589_nm": 0.133, "abbe_number": null, "onset_of_direct_absorption_at_1_per_μm_eV": 1.05, "onset_above_band_gap_eV": 0.17, "onset_of_direct_absorption_at_10_per_μm_eV": 1.3, "direct_absorption_at_589_nm_per_μm": 27, "efficiency_of_an_ideal_solar_cell_0.5_μm_thick_by_direct_absorption_percent": 25.1}, "structure": {"cell": {"a": 4.558, "c": 25.507}, "sites": [["Rb", "3a", 0, 0, 0], ["Bi", "3b", 0, 0, 0.5], ["Te", "6c", 0, 0, 0.2352]], "relaxed_in": "r²SCAN+rVV10", "starting_structure": "a calculated one, made by putting other elements into a structure from the Materials Project or the Crystallography Open Database and relaxing it with the learned potential PET-OMat"}, "ground_state": {"method": "r²SCAN+rVV10", "program": "dft", "energy_above_hull_meV_per_atom": 0, "magnetic_order": "none"}, "notes_on_the_results": {"notes": ["Every transition is moved up by 0.21 eV, which without the coupling would make the least direct gap 1.86 eV, as in HSE06. The coupling narrows r²SCAN's least direct gap by 0.85 eV, to 0.80 eV, which the shift makes 1.01 eV. It narrows r²SCAN's band gap by 0.72 eV, and the same change turns the 1.60 eV in HSE06 into 0.88 eV.", "Some polarisation reaches 1 per μm at 1.02 eV, and at 1.35 eV all of them do, a spread of 0.33 eV. By axis, it is first reached at 1.02 eV across c and 1.35 eV along c.", "Up to 8 eV, the mean ε₂, smoothed by 0.1 eV, has peaks of 19 at 2.8 eV and 14 at 4.1 eV.", "Light of 589 nm lies above the direct gap, so the index there is the real part of a complex one, which we haven't tested and which can change fast with the wavelength. The mean index rises by 0.1215 from 656 to 486 nm, for an Abbe number of 23.8, which doesn't count, since the crystal absorbs at or near those wavelengths.", "Sunlight (AM1.5G) offers 52.1 mA/cm² above the band gap of 0.88 eV, of which a film 500 nm thick on a mirror, with no reflection at its front, absorbs 46.2 by direct transitions. With only the radiative loss of a perfect absorber with that gap, a film's efficiency would be 25.1%.", "Without the coupling, by the same functional and shift, absorption would reach 1 per μm at 1.86 eV, which is 0.26 eV above its band gap of 1.60 eV; the spread between polarisations would be 0.19 eV; at 589 nm the absorption would be 9.3 per μm and the index 4.58; a film's efficiency would be 21.1%."]}, "run_times": {"this_property": ["r²SCAN single point, 2 runs (4 atoms): 3 s (64 k-points) and 9 s (256 k-points) on 4 vCPUs.", "r²SCAN single point with band energies, 5 runs (4 atoms, 64 k-points): from 3 s (bands at 19 k-points) to 9 s (bands at 26 k-points) on 4 vCPUs, summing to 30 s.", "HSE06 single point with band energies (4 atoms, 108 k-points, bands at 3 k-points): 12 s on 16 vCPUs (AMD EPYC).", "r²SCAN+SOC single point with band energies (4 atoms, 64 k-points, with a search for the band edges over many further k-points): 7 s on 16 vCPUs (Intel Xeon).", "r²SCAN+SOC single point with independent-particle optics (4 atoms, 256 k-points, 16,384-point k-mesh for the optics, 110 bands): 7.0 min on 16 vCPUs (Intel Xeon).", "r²SCAN single point with independent-particle optics (4 atoms, 256 k-points, 16,384-point k-mesh for the optics, 55 bands): 49 s on 16 vCPUs (Intel Xeon).", "r²SCAN single point with independent-particle optics (4 atoms, 108 k-points, 55 bands, k·p interpolation between the k-points): 24 s on 4 vCPUs (Intel Xeon).", "Together these used 2.2 vCPU-hours."]}}